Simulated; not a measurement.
{"material": "Pnma IrSi(101) on Fm-3m HoTe(100)", "family": "joints between two conductors", "design": {"substrate": "HoTe", "film": "IrSi", "fit": 1}, "method": "One abrupt interface between two stoichiometric slabs in vacuum, at 0 K, with the film strained to the substrate. Indices are on the axes of each space group's standard setting. Each crystal was relaxed beforehand in r²SCAN+rVV10 in VASP. The learned potential PET-MAD ranked its faces and endings, and with D3 chose the arrangement, and but for magnetic metals and some other magnets set the film's thinning and inner displacements and each slab's far face, which DFT holds as they are. r²SCAN+rVV10 in our DFT code (PAW, 480 eV, dipole correction) relaxed up to 6 Å on each side of the interface, and the same atoms of each slab alone, for up to three pairs of endings. The values are those of the pair with the highest work of separation less the cost of its two cuts, which is the potential's less what the bare slabs gain in DFT.", "check_against_measurements": {"summary": "The works were compared with published values for 30 pairs. The 6 pairs of solid elements, whose values rest on estimated surface energies, were 0.27 J/m² off (root mean square), but the 24 of a metal on a carbide, nitride or boride, mostly measured as liquid drops and then raised by 28% (the median by which the solid metals' calculated surface energies exceed their liquids' measured surface tensions), were 1.3 J/m² too high on average, and their differences hardly beat predicting none (1.15 against 1.26 J/m²). The work functions of 41 faces, nearly all of elements, were 0.31 eV off, and 0.11 eV too low on average. Works between other compounds, and the distance, are unchecked. About a fifth of the library was added after this comparison: most of its magnets, ordered alloys and semimetals, every crystal of over 24 atoms, and those with Pr, Nd or a noble gas.", "properties": {"work of separation": {"bar": "missed, with an error in a change of 1.18 J/m², against a bar of 0.45 and 1.44 for predicting no change", "least_change_taken_as_resolved": "1.45 J/m²"}, "contact potential": {"bar": "missed, with an error in a change of 0.41 eV, against a bar of 0.30 and 0.82 for predicting no change", "least_change_taken_as_resolved": "0.45 eV"}}}, "known_limit": "Where our DFT code holds a lanthanide's 4f shell in the core, it uses pslibrary's PAW files with an added f projector. That projector was set by agreement with VASP, so a repeat in VASP isn't wholly independent.", "warnings": ["The 4f electrons of Ho are held in the core, as for a trivalent atom, by pslibrary's PAW files with an added f projector that was set by agreement with VASP.", "Nothing tests how far the two crystals would react in time, or whether this interface could be grown. Other faces, endings or oxygen contents can give very different values."], "caution": "Some of these results are doubtful; see the notes after them.", "substrate": {"formula": "HoTe", "space_group": "Fm-3m", "lattice_lengths_A": [6.089, 6.089, 6.089], "face": "(100)", "cells_in_the_ending": 1, "outer_planes_before_relaxing": "HoTe, HoTe at 3.0 Å", "on_the_relaxed_bare_face": "each element's outermost atom lies at a depth of 0.0 Å for Te and 0.7 Å for Ho", "bare_work_function_eV": 3.34}, "film": {"formula": "IrSi", "space_group": "Pnma", "lattice_lengths_A": [5.529, 3.248, 6.244], "face": "(101)", "cells_in_the_ending": 1, "outer_planes_before_relaxing": "Si, Ir₂Si at 0.7 Å, Ir₂Si at 2.5 Å", "on_the_relaxed_bare_face": "each element's outermost atom lies at a depth of 0.0 Å for Si and 0.6 Å for Ir", "note": "The lattice lengths are the unstrained crystal's, and the bare levels the strained film's.", "bare_work_function_eV": 5.11}, "fit": "4 cells of IrSi(101) on 6 of HoTe(100), with [10-1] along [011], in 111.2 Å² and 144 atoms; the film is strained by +3.2% and −0.6% in the plane and −0.9% along its normal", "values": {"work_of_separation_J_per_m2": 2.23, "shortest_distance_across_A": 2.68, "contact_potential_eV": 1.77}, "standard_errors": {}, "definitions": {"work_of_separation_J_per_m2": "The energy to part the interface into two relaxed slabs, with the film still strained.", "shortest_distance_across_A": "The shortest distance between an atom of the substrate and one of the film.", "contact_potential_eV": "The film's work function less the substrate's, on the bare faces that join."}, "search": ["the learned potential PET-MAD, with D3's dispersion, relaxed 32 placings, and has a work of separation of 2.03 J/m² for this one", "HoTe ends, before relaxing and in one cell of its face, in HoTe, HoTe at 3.0 Å", "IrSi ends, before relaxing and in one cell of its face, in Si, Ir₂Si at 0.7 Å, Ir₂Si at 2.5 Å", "the potential has no spin, and was given Y in place of Ho"], "other_endings": [], "bonding": "shortest distance across 2.68 Å (Ir–Ho, the film's atom first); contacts within 1.17 times their covalent radii and 0.7 Å of both atoms' shortest: Ir–Ho 9.9 per nm² at 2.68–3.30 Å, Si–Ho 8.1 per nm² at 2.75–3.17 Å", "structure": {"cell_A": [[8.611, 0.0, 0.0], [0.0, 12.916, 0.0], [0.0, 0.0, 38.4]], "symbols": "Ho Te Ho Te Ho Te Ho Te Ho Te Ho Te Ho Te Ho Te Ho Te Ho Te Ho Te Ho Te Ho Te Ho Te Ho Te Ho Te Ho Te Ho Te Ho Te Ho Te Ho Te Ho Te Ho Te Ho Te Si Si Ir Ir Ir Ir Si Si Si Si Ir Ir Ir Ir Si Si Si Si Ir Ir Ir Ir Si Si Si Si Ir Ir Ir Ir Si Si Si Si Ir Ir Ir Ir Si Si Si Si Ir Ir Ir Ir Si Si Si Si Ir Ir Ir Ir Si Si Si Si Ir Ir Ir Ir Si Si Si Si Ir Ir Ir Ir Si Si Si Si Ir Ir Ir Ir Si Si Si Si Ir Ir Ir Ir Si Si Si Si Ir Ir Ir Ir Si Si", "substrate_atoms": 48, "positions_from_the_learned_potential_A": [[2.16, 2.12, 7.95], [0.01, 12.88, 7.26], [0.01, 12.88, 10.37], [2.16, 2.12, 10.91], [2.18, 2.11, 14.0], [0.03, 12.88, 13.78], [0.02, 12.87, 18.09], [2.25, 2.1, 17.04], [2.16, 6.43, 7.95], [0.01, 4.27, 7.26], [0.01, 4.27, 10.37], [2.16, 6.42, 10.91], [2.18, 6.42, 13.96], [0.03, 4.26, 13.79], [8.58, 4.08, 17.96], [2.07, 6.42, 16.98], [2.16, 10.73, 7.95], [0.01, 8.58, 7.26], [0.01, 8.57, 10.37], [2.16, 10.73, 10.91], [2.18, 10.73, 14.0], [0.03, 8.58, 13.79], [8.58, 8.76, 17.97], [2.25, 10.74, 17.04], [6.47, 2.12, 7.95], [4.31, 12.88, 7.26], [4.31, 12.88, 10.37], [6.47, 2.12, 10.91], [6.48, 2.11, 13.94], [4.33, 12.88, 13.71], [4.38, 12.88, 18.17], [6.39, 2.09, 16.92], [6.47, 6.43, 7.95], [4.31, 4.27, 7.26], [4.31, 4.27, 10.37], [6.47, 6.42, 10.91], [6.48, 6.42, 13.92], [4.33, 4.27, 13.74], [4.34, 4.47, 18.27], [6.55, 6.42, 16.93], [6.47, 10.73, 7.95], [4.31, 8.58, 7.26], [4.31, 8.57, 10.37], [6.47, 10.73, 10.91], [6.49, 10.72, 13.94], [4.33, 8.57, 13.74], [4.34, 8.36, 18.26], [6.39, 10.75, 16.92], [7.48, 1.55, 31.14], [3.66, 1.55, 30.72], [5.59, 3.16, 30.57], [1.23, 1.55, 30.43], [3.22, 3.17, 28.87], [7.47, 1.56, 28.79], [0.72, 3.17, 28.75], [5.59, 3.17, 28.19], [3.67, 1.55, 27.17], [8.56, 1.56, 26.65], [1.74, 3.17, 26.48], [6.04, 1.55, 26.45], [8.07, 3.17, 24.79], [3.76, 1.57, 24.73], [5.54, 3.19, 24.6], [1.83, 3.21, 24.09], [8.51, 1.6, 23.03], [4.84, 1.61, 22.52], [6.62, 3.3, 22.43], [2.28, 1.68, 22.34], [4.26, 3.29, 20.76], [8.55, 1.84, 20.58], [1.87, 3.27, 20.47], [6.63, 3.24, 20.06], [7.48, 4.78, 31.14], [3.66, 4.78, 30.72], [5.59, 6.39, 30.57], [1.23, 4.78, 30.43], [3.22, 6.4, 28.87], [7.47, 4.79, 28.79], [0.72, 6.39, 28.75], [5.59, 6.4, 28.19], [3.67, 4.78, 27.17], [8.56, 4.79, 26.65], [1.74, 6.4, 26.48], [6.04, 4.78, 26.45], [8.05, 6.4, 24.82], [3.73, 4.81, 24.77], [5.55, 6.4, 24.62], [1.82, 6.4, 24.13], [8.53, 4.81, 23.11], [4.77, 4.84, 22.55], [6.62, 6.4, 22.44], [2.28, 4.88, 22.36], [4.32, 6.41, 20.59], [8.59, 4.94, 20.61], [1.91, 6.41, 20.42], [6.67, 6.41, 20.07], [7.48, 8.0, 31.14], [3.66, 8.01, 30.72], [5.59, 9.62, 30.57], [1.23, 8.01, 30.43], [3.22, 9.62, 28.87], [7.47, 8.01, 28.79], [0.72, 9.62, 28.75], [5.59, 9.63, 28.19], [3.67, 8.01, 27.17], [8.56, 8.02, 26.65], [1.74, 9.63, 26.48], [6.04, 8.01, 26.45], [8.06, 9.63, 24.79], [3.73, 8.0, 24.77], [5.55, 9.61, 24.6], [1.83, 9.59, 24.09], [8.53, 7.99, 23.11], [4.77, 7.96, 22.55], [6.62, 9.51, 22.43], [2.28, 7.93, 22.37], [4.26, 9.52, 20.76], [8.59, 7.87, 20.61], [1.87, 9.53, 20.47], [6.62, 9.57, 20.06], [7.48, 11.23, 31.14], [3.66, 11.24, 30.72], [5.59, 12.85, 30.57], [1.23, 11.24, 30.43], [3.22, 12.85, 28.87], [7.47, 11.24, 28.79], [0.72, 12.85, 28.75], [5.59, 12.86, 28.19], [3.67, 11.24, 27.17], [8.56, 11.25, 26.65], [1.74, 12.86, 26.48], [6.04, 11.24, 26.45], [8.1, 12.86, 24.74], [3.76, 11.23, 24.73], [5.54, 12.86, 24.6], [1.88, 12.86, 23.99], [8.51, 11.21, 23.03], [4.84, 11.2, 22.52], [6.63, 12.85, 22.42], [2.28, 11.12, 22.34], [4.17, 12.86, 20.86], [8.55, 10.97, 20.58], [1.7, 12.86, 20.64], [6.73, 12.87, 20.12]], "relaxed_positions_A": [[2.16, 2.12, 7.95], [0.01, 12.88, 7.26], [0.01, 12.88, 10.37], [2.16, 2.12, 10.91], [2.18, 2.11, 13.99], [0.03, 12.88, 13.69], [-0.01, 12.87, 18.11], [2.26, 2.08, 16.99], [2.16, 6.43, 7.95], [0.01, 4.27, 7.26], [0.01, 4.27, 10.37], [2.16, 6.42, 10.91], [2.17, 6.42, 13.99], [0.02, 4.26, 13.69], [8.58, 4.0, 18.02], [2.08, 6.41, 16.97], [2.16, 10.73, 7.95], [0.01, 8.58, 7.26], [0.01, 8.57, 10.37], [2.16, 10.73, 10.91], [2.18, 10.73, 14.0], [0.02, 8.58, 13.69], [8.58, 8.83, 18.02], [2.26, 10.75, 16.99], [6.47, 2.12, 7.95], [4.31, 12.88, 7.26], [4.31, 12.88, 10.37], [6.47, 2.12, 10.91], [6.47, 2.11, 13.93], [4.31, 12.88, 13.63], [4.42, 12.87, 18.21], [6.38, 2.07, 16.86], [6.47, 6.43, 7.95], [4.31, 4.27, 7.26], [4.31, 4.27, 10.37], [6.47, 6.42, 10.91], [6.48, 6.42, 13.93], [4.32, 4.28, 13.67], [4.37, 4.46, 18.32], [6.59, 6.41, 16.91], [6.47, 10.73, 7.95], [4.31, 8.58, 7.26], [4.31, 8.57, 10.37], [6.47, 10.73, 10.91], [6.47, 10.73, 13.93], [4.32, 8.57, 13.67], [4.38, 8.36, 18.32], [6.38, 10.76, 16.86], [7.49, 1.55, 31.14], [3.67, 1.56, 30.72], [5.6, 3.17, 30.57], [1.24, 1.56, 30.44], [3.23, 3.17, 28.88], [7.48, 1.56, 28.79], [0.73, 3.17, 28.75], [5.6, 3.18, 28.19], [3.68, 1.56, 27.17], [8.57, 1.57, 26.65], [1.75, 3.18, 26.49], [6.05, 1.56, 26.45], [8.06, 3.16, 24.8], [3.74, 1.58, 24.73], [5.55, 3.19, 24.6], [1.81, 3.21, 24.1], [8.49, 1.59, 23.02], [4.82, 1.61, 22.52], [6.6, 3.28, 22.42], [2.25, 1.7, 22.32], [4.24, 3.28, 20.78], [8.55, 1.87, 20.54], [1.86, 3.29, 20.46], [6.61, 3.22, 20.06], [7.49, 4.78, 31.14], [3.67, 4.79, 30.72], [5.6, 6.4, 30.57], [1.24, 4.79, 30.44], [3.23, 6.4, 28.88], [7.48, 4.79, 28.79], [0.73, 6.4, 28.75], [5.6, 6.41, 28.19], [3.68, 4.79, 27.17], [8.57, 4.8, 26.65], [1.75, 6.41, 26.49], [6.05, 4.79, 26.45], [8.05, 6.41, 24.82], [3.73, 4.8, 24.78], [5.55, 6.41, 24.63], [1.8, 6.41, 24.12], [8.51, 4.8, 23.1], [4.76, 4.84, 22.56], [6.59, 6.41, 22.45], [2.27, 4.85, 22.38], [4.33, 6.41, 20.59], [8.6, 4.96, 20.62], [1.92, 6.41, 20.44], [6.7, 6.41, 20.07], [7.49, 8.01, 31.14], [3.67, 8.02, 30.72], [5.6, 9.63, 30.57], [1.24, 8.01, 30.44], [3.23, 9.63, 28.88], [7.48, 8.02, 28.79], [0.73, 9.63, 28.75], [5.6, 9.63, 28.19], [3.68, 8.02, 27.17], [8.57, 8.02, 26.65], [1.75, 9.64, 26.49], [6.05, 8.02, 26.45], [8.06, 9.65, 24.8], [3.73, 8.01, 24.78], [5.55, 9.62, 24.6], [1.81, 9.61, 24.1], [8.51, 8.01, 23.1], [4.76, 7.97, 22.56], [6.6, 9.54, 22.42], [2.27, 7.96, 22.39], [4.24, 9.54, 20.78], [8.6, 7.85, 20.62], [1.86, 9.52, 20.46], [6.6, 9.59, 20.05], [7.49, 11.24, 31.14], [3.67, 11.25, 30.72], [5.6, 12.86, 30.57], [1.24, 11.24, 30.44], [3.23, 12.86, 28.88], [7.48, 11.25, 28.79], [0.73, 12.86, 28.75], [5.6, 12.86, 28.19], [3.68, 11.24, 27.17], [8.57, 11.25, 26.65], [1.75, 12.86, 26.49], [6.05, 11.25, 26.45], [8.08, 12.86, 24.74], [3.74, 11.23, 24.73], [5.54, 12.86, 24.61], [1.86, 12.86, 24.0], [8.49, 11.22, 23.02], [4.81, 11.2, 22.52], [6.59, 12.86, 22.4], [2.25, 11.11, 22.32], [4.12, 12.87, 20.88], [8.55, 10.95, 20.54], [1.62, 12.87, 20.65], [6.7, 12.86, 20.1]], "largest_force_eV_per_A": 0.02}, "notes_on_the_results": {"warnings": ["The joined cell has rearranged, moving an atom of Ho in HoTe by 1.4 Å, and another search could end elsewhere.", "Alone, the slab of IrSi has rearranged, moving an atom of Si by 1.6 Å. Its bare levels are that slab's, and the work is measured against it."]}, "run_times": ["structure search with the learned potential PET-MAD and D3 (144 atoms): 255 s on 16 vCPUs (AMD EPYC).", "r²SCAN+rVV10 relaxation of a slab in our DFT code, 3 runs (48 to 144 atoms): 57 to 794 s each on 16 vCPUs (AMD EPYC, Intel Xeon).", "r²SCAN+rVV10 single point of a slab in our DFT code (144 atoms): 392 s on 60 vCPUs (AMD EPYC).", "r²SCAN+rVV10 single point of a slab in our DFT code, 2 runs (48 to 96 atoms): 71 to 140 s each on 16 vCPUs (AMD EPYC)."]}